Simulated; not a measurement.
{"formula": "Ir3In2S2", "space_group": "R-3m", "property": "optical response and colour of a metal", "method": {"name": "r²SCAN", "program": "dft", "known_error": "In our tests on 21 metals, its reflectance near 633 nm missed the measured one by 4 percentage points in the median, but by 19 to 28 in copper, TiN and AuAl₂, and in an earlier test by 38 in VN."}, "notes": ["The spectrum is that of independent particles, without local fields or spin–orbit coupling. The free electrons' damping isn't calculated, but taken as 0.1 eV. The transitions between bands are smeared by 0.1 eV, and their lifetimes, which would smooth peaks and dips, are left out.", "A reflectance is a flat surface's at normal incidence, and the colour is that of its mirror reflection in daylight. They and ε are means over polarisations. The film is free-standing and has that mean ε, and the sunlight is AM1.5G. The sphere is far smaller than the wavelength, and a value for a range is a mean over photon energy.", "The lowest plasmon is taken as the first energy at which ε₁ rises through zero with an ε₂ under 2, or under 5 if that zero is sharp. The strongest peak of energy loss can lie far higher. Over 8 eV ε₁ often grazes zero, so the plasmon can be many eV wide, and another zero could have counted. Its energy hasn't been tested against measurement."], "structure": {"cell": {"a": 5.668, "c": 13.621}, "sites": [["Ir", "9d", 0.5, 0, 0.5], ["In", "3a", 0, 0, 0], ["In", "3b", 0, 0, 0.5], ["S", "6c", 0, 0, 0.2859]], "relaxed_in": "r²SCAN", "starting_structure": "a calculated one from the Alexandria database"}, "values": {"unscreened_plasma_energy_of_free_electrons_eV": 3.08, "least_unscreened_plasma_energy_over_polarisations_eV": 2.98, "polarisation_of_plasmon_and_onset": "none, as they are those of the mean ε", "lowest_plasmon_eV": 21.89, "interband_onset_eV": null, "reflectance_percent": {"450 nm": 39, "550 nm": 49, "633 nm": 51, "650 nm": 51}, "permittivity_at_633_nm": {"ε1": 5.7, "ε2": 21}, "interband_ε2": {"0.5 eV": 11, "0.75 eV": 4.9, "1 eV": 5.3, "1.25 eV": 14, "1.5 eV": 23, "2 eV": 20, "3 eV": 8.8, "5 eV": 9.6}, "colour_CIELAB": {"L*": 76, "a*": -2, "b*": 10, "C*": 11}, "sunlight_absorbed_by_an_opaque_piece_percent": 54, "daylight_through_a_10_nm_film_percent": 27, "width_of_hyperbolic_range_eV": 0.0, "absorption_of_a_small_sphere_in_water_um2_per_um3": {"400 to 700 nm": 14, "700 to 1350 nm": 2.9}, "mean_interband_ε2_from_800_to_2500_nm": 10}, "ground_state": {"method": "r²SCAN", "program": "dft", "energy_above_hull_meV_per_atom": 3, "magnetic_order": "none"}, "notes_on_the_results": {"notes": ["The free electrons' plasma energy is 3.08 eV (3.1 across c and 3.0 along c). The mean ε₁ first rises through zero at 0.69 eV, but with an ε₂ of 7.3 that is too damped to count as a plasmon. The lowest zero that is sharp, or has little loss, is the plasmon at 21.89 eV.", "Up to 8 eV, the mean ε₂ of the transitions between bands has local peaks of 24 at 1.6 eV, 12 at 4.1 eV and 7.7 at 7.4 eV. It is already over 1 at 0.3 eV, the lowest energy that is looked at, so no onset is given. A clear window, in which it stays under 1 just above the plasmon, is looked for only where the plasmon lies under 5 eV.", "At 633 nm, by axis, ε is 1.2 + 26i across c and 15 + 9.4i along c. Depending on the polarisation, it reflects 57% across c and 40% along c, a contrast of 18 points by the unrounded values.", "Between 0.5 and 5 eV, a small sphere of it in water absorbs with its most prominent peak at 0.65 eV, where its cross-section for each volume is 7.5 μm² per μm³ and ε is −0.88 + 7.9i for the polarisation that absorbs most. By 5 eV that cross-section has risen further, to 43. The sphere's plasmon needs ε₁ near −3.5 and a small ε₂.", "From 2.01 eV to 2.82 eV, ε₁ is negative for one polarisation and positive for another, and that is the widest of several such stretches. But to count as hyperbolic it has to be larger in size than ε₂ in both, and no such range is 0.05 eV wide. Within that stretch it comes nearest at 2.56 eV, where ε is −2.4 + 14i across c and 5.2 + 8.2i along c."]}, "run_times": {"this_property": ["r²SCAN single point with independent-particle optics (7 atoms, 8×8×8 k-mesh, 98 bands, k·p interpolation between the k-points): 51 s on 4 vCPUs (AMD EPYC)."]}}